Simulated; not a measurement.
{"formula": "ErAuSn", "space_group": "F-43m", "property": "Pockels effect", "method": {"name": "r²SCAN perturbation theory for χ⁽²⁾, the Raman tensors, the Born charges and the vibrations at Γ, in a clamped cell at 0 K and at low optical frequency", "program": "Our DFT code, with our own scripts for combining those by Veithen, Gonze and Ghosez's formula", "known_error": "The error of these figures isn't known, since our tests against measurement counted no such run."}, "notes": ["A direction in square brackets is a lattice vector's.", "The remaining notes are on the crystal's structure and ground state.", "Er is calculated as trivalent, with its 4f electrons held in the core, so their moment and levels are left out. Its PAW file is pslibrary's, regenerated with an added f projector that was set by agreement with VASP.", "In an intermetallic compound, boride, carbide or silicide of a transition metal, the gap in r²SCAN can be too wide as well as too narrow.", "With spin–orbit coupling a gap in r²SCAN is usually too narrow, so it needn't be nearer the real one than the gap without.", "The ground state's values with spin–orbit coupling are our DFT code's without it, plus the changes that VASP finds in r²SCAN, since our DFT code can't add it with our PAW files that hold 4f electrons in the core."], "caution": "Some of these results are doubtful; see the notes after them.", "values": {"largest_r_pm_per_V": null, "largest_n3r_pm_per_V": null, "largest_n3r_over_the_permittivity_along_the_field_pm_per_V": null}, "structure": {"cell": {"a": 6.639}, "sites": [["Er", "4a", 0, 0, 0], ["Au", "4c", 0.25, 0.25, 0.25], ["Sn", "4b", 0.5, 0.5, 0.5]], "relaxed_in": "r²SCAN", "starting_structure": "a measured one from the Crystallography Open Database"}, "ground_state": {"method": "r²SCAN", "program": "our DFT code", "energy_above_hull_meV_per_atom": 0, "magnetic_order_without_4f_moments": "none"}, "notes_on_the_results": {"notes": ["This run failed a check, so its figures are only in these notes, as calculated, and aren't given as values. In r²SCAN the gap is only 0.12 eV, under our limit of 0.3 eV, below which a response of third order may be far off.", "The electrons' response keeps r²SCAN's own gap, which is about 0.1 eV on its k-mesh, though a mesh can miss the band edges. The cell is clamped, as above its acoustic resonances, so the part that a piezoelectric strain adds is left out.", "r in pm/V, with its electrons' and its ions' parts in brackets, and x, y and z along a, b and c: r₄₁ = +6.05 (+6.28, −0.24), and symmetry gives the rest.", "The largest coefficient for any polarisation of the light and direction of the field is 6.98 pm/V, for light polarised along [111] and a field along [111]. The clamped permittivity along that field is 20.3.", "Of that coefficient, taken as positive, the electrons give +7.26 pm/V and the ions −0.27. The ions' largest part comes from the vibration at 131 cm⁻¹ (−0.27 pm/V, with its kinetic energy 51% on Er and 48% on Au).", "The electrons' refractive index n at low frequency is 4.396. A field E changes the refractive index n by −n³rE/2.", "The product n³r reaches 593 pm/V, for about the same light and field as r.", "The ratio of n³r to the clamped permittivity along the field reaches 29.2 pm/V, for about the same light and field as r.", "Spin–orbit coupling, which this response leaves out, closes the crystal's calculated gap, and if it closes the real one these values don't hold."]}, "run_times": {"this_property": ["Our DFT code, r²SCAN DFPT Raman tensors and χ⁽²⁾ with their ground state (3 atoms, 5×5×5 k-mesh, 8×8×8 non-uniform k-mesh for the field's response in a reduced basis): 2.1 min on 16 vCPUs (AMD EPYC).", "Our DFT code, r²SCAN DFPT Γ-point phonons, permittivity and Born charges with their ground state (3 atoms, 7×7×7 k-mesh, 10×10×10 non-uniform k-mesh for the field's response in a reduced basis): 67 s on 4 vCPUs (AMD EPYC).", "Together these used 39 vCPU-minutes."]}}